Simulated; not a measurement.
{"material": "amorphous Ta₇₂Al₂₈ oxide", "nominal_atomic_percent": {"Al": 8.7, "O": 68.94, "Ta": 22.36}, "how_its_cells_were_made": "The learned potential PET-MAD-S 1.6 cooled 6 melts of about 103 atoms (starting temperature 4000 to 4300 K) at 88 to 95 K/ps, with its pressure corrected to DFT's, to 45% of their starting temperature, and then to 300 K in a few ps. VASP, in r²SCAN+rVV10 without spin, then relaxed each glass's atoms and volume at 0 K. Springs kept the hot anions from pairing. So fast a quench leaves more disorder than a real glass has, and the composition may really crystallise or unmix.", "cell": "Number 1 of 6. One cell's values scatter about the glass's.", "atoms_in_the_cell": {"Al": 9, "O": 71, "Ta": 23}, "structure": {"method": "A learned potential's quench, last relaxed in r²SCAN+rVV10 by our DFT code.", "cubic_cell_side_angstrom": 11.391, "positions_angstrom": {"Al": [[5.33, 1.95, 3.77], [1.91, 8.69, 10.84], [0.79, 5.87, 0.8], [10.77, 9.06, 7.53], [5.68, 9.17, 7.28], [7.85, 11.06, 4.05], [0.04, 7.36, 5.77], [1.52, 6.69, 8.13], [8.41, 6.94, 6.82]], "O": [[1.78, 10.4, 10.47], [7.61, 9.37, 3.81], [2.02, 4.96, 11.37], [2.13, 0.88, 0.92], [0.37, 5.73, 5.34], [2.54, 2.31, 10.02], [6.16, 7.51, 10.18], [4.05, 5.54, 9.74], [5.08, 7.05, 5.92], [2.78, 6.02, 7.14], [8.49, 3.1, 4.44], [9.34, 0.22, 3.24], [0.13, 5.59, 8.34], [2.89, 8.05, 2.58], [4.46, 8.41, 8.26], [7.85, 10.85, 10.19], [2.19, 7.53, 9.52], [0.94, 7.7, 0.6], [9.33, 4.13, 9.8], [10.59, 1.51, 5.34], [8.81, 5.09, 6.52], [7.48, 5.36, 0.14], [11.32, 0.68, 9.3], [4.99, 3.2, 9.73], [7.47, 5.25, 2.78], [10.18, 9.44, 9.12], [6.8, 1.67, 9.03], [9.19, 0.54, 8.15], [1.41, 1.24, 7.23], [8.88, 7.9, 11.23], [6.67, 2.1, 6.64], [7.4, 0.27, 1.25], [4.91, 4.36, 7.32], [3.89, 1.62, 7.57], [4.43, 3.76, 0.84], [11.0, 10.58, 6.75], [7.83, 6.74, 5.04], [10.72, 4.96, 0.55], [0.81, 8.03, 7.24], [5.14, 6.15, 1.21], [3.15, 5.46, 4.32], [2.16, 3.2, 2.87], [1.22, 10.18, 2.39], [5.27, 0.69, 0.0], [6.18, 10.7, 7.92], [4.36, 2.34, 5.11], [2.22, 0.75, 4.57], [11.16, 3.7, 3.72], [0.2, 1.14, 2.74], [5.42, 9.59, 5.58], [8.07, 11.3, 5.75], [6.01, 3.21, 2.83], [3.66, 8.3, 11.36], [10.47, 8.94, 2.39], [8.64, 6.44, 8.58], [5.36, 9.55, 1.59], [0.96, 6.09, 2.6], [9.88, 7.89, 6.47], [10.59, 10.96, 0.32], [1.92, 3.53, 5.64], [0.18, 2.34, 11.31], [0.69, 8.22, 4.43], [9.44, 2.74, 1.83], [9.08, 1.6, 10.71], [10.46, 2.95, 7.6], [5.52, 7.56, 3.41], [7.01, 2.95, 0.37], [6.38, 0.53, 3.57], [4.17, 1.05, 2.62], [5.92, 4.69, 5.08], [7.15, 8.23, 6.9]], "Ta": [[9.67, 11.04, 9.95], [4.15, 5.54, 5.96], [3.47, 3.93, 10.71], [10.96, 1.01, 7.11], [2.17, 1.4, 2.74], [7.91, 6.75, 10.37], [10.75, 10.77, 2.16], [4.57, 7.81, 1.84], [9.99, 2.28, 3.65], [0.95, 8.26, 2.63], [9.93, 4.64, 8.1], [10.01, 3.28, 0.1], [6.26, 4.43, 1.41], [6.52, 8.28, 4.85], [5.33, 2.69, 7.97], [1.4, 0.92, 10.56], [1.36, 4.77, 4.1], [7.43, 0.53, 7.36], [4.3, 7.38, 9.77], [2.73, 1.91, 5.97], [7.62, 4.84, 4.59], [5.62, 11.38, 1.69], [7.15, 1.28, 10.9]]}}, "density": {"method": "The volume that VASP's r²SCAN+rVV10 gave after the learned potential's quench.", "known_error": "It was 4% from the measured density (root mean square) in 45 oxide glasses and dense films.", "g_per_cm3": 6.23}, "thermal_conductivity": {"method": "Calculated by the harmonic theory of Allen and Feldman, in r²SCAN+rVV10 without spin, by our plane-wave PAW DFT code. That relaxed the cell's atoms again at its volume, to 0.003 eV/Å, and found its force constants by perturbation theory, at 500 eV and Γ. They were interpolated to 4×4×4 wavevectors, with the long-ranged forces of the Born charges. A mode's diffusivity sums its couplings to the others by the heat flux, and we gave that sum's delta function a Gaussian's standard deviation of 1.1 meV, which is four spacings of the lower half of the modes. The modes have Bose–Einstein statistics, and the structure is frozen at every temperature. Anharmonicity, the long free paths of sound waves, any electrons' heat and a film's interfaces are left out.", "known_error": "It usually reads low, and it failed its check on films. For about 55 bulk oxide glasses at room temperature, it gave a median 0.8 of the measured value, and 0.65 to 1.1 for eight in ten. About a quarter of those were measured as diffusivities, which we multiplied by our own heat capacities. For 19 oxide and nitride films the median was 0.8 too, but that range was 0.5 to 1.6, and it predicted the changes between one laboratory's films no better than assuming none. In–Zn and In–Ga–Zn oxides read 0.45 to 0.75, and no oxide of Hf or Zr could be checked. Other temperatures are nearly unchecked, and the cold values can be much lower still, as Si₃N₄'s was at 100 K.", "at_300_k_w_per_m_k": 0.644, "along_x_y_and_z_at_300_k_w_per_m_k": [0.578, 0.659, 0.693], "by_temperature_w_per_m_k": {"100 K": 0.337, "150 K": 0.453, "200 K": 0.535, "250 K": 0.597, "300 K": 0.644, "400 K": 0.708, "500 K": 0.747, "600 K": 0.772}}, "dielectric_response": {"method": "Perturbation theory in r²SCAN+rVV10 by our DFT code, on a shifted 2×2×2 mesh, with the ions' part from the harmonic modes at Γ. One soft mode can dominate that part in a cell.", "known_error": "These weren't themselves checked against measurements. In 356 oxide cells both constants were a median 2% above those of a method in VASP, whose static constant erred by about 25% against measured oxides. That one was 1.6 to 1.8 times too high for five of nine films with much La or Zr, and only 0.4 to 0.6 of the four highest measured constants, those of Nb₂O₅, SrTa₂O₆, LaLuO₃ and a bismuth borate.", "electronic_dielectric_constant": 3.62, "static_dielectric_constant": 12.0, "mean_born_charges_e": {"Al": 3.16, "O": -2.24, "Ta": 5.67}}, "run_times": ["r²SCAN+rVV10 relaxation, perturbation theory with a field and Allen–Feldman sums in our DFT code (103 atoms): 624 s on 16 vCPUs (AMD EPYC)."]}